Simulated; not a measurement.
{"formula": "LiAgBi2S4", "space_group": "P2/m", "property": "point defect", "of": {"defect": "S vacancy", "site": ["S", "2m", 0.2418, 0, 0.7474]}, "method": {"name": "DD-RSH-CAM supercell at one k-point, with the atoms held where r²SCAN left them after a search in PBEsol, and corrected for its size", "program": "VASP 6.6.1, with our DFT code for the band gap and the permittivities, and pydefect 0.10.1 for the correction", "known_error": "Seven anion vacancies' levels were 0.2 eV from measured ones on average."}, "notes": ["Only the nearest neighbours are listed, so longer bonds may be left out.", "The remaining notes are on the crystal's structure and ground state.", "r²SCAN puts Cu's and Ag's filled d levels too high, so such a compound's gap is typically 0.6 to 1.1 eV too narrow, and can close.", "With spin–orbit coupling a gap in r²SCAN is usually too narrow, so it needn't be nearer the real one than the gap without."], "caution": "Some of these results are doubtful; see the notes after them.", "values": {"host_band_gap_eV": 1.22, "stable_charges": [2, 0], "further_charges_may_be_stable": true, "transition_levels": [{"charges": "+2/0", "above_valence_band_eV": 0.52, "below_conduction_band_eV": 0.7}]}, "structure": {"cell": {"a": 6.781, "b": 3.995, "c": 6.927, "beta": 110.18}, "sites": [["Li", "1a", 0, 0, 0], ["Ag", "1f", 0, 0.5, 0.5], ["Bi", "1e", 0.5, 0.5, 0], ["Bi", "1g", 0.5, 0, 0.5], ["S", "2m", 0.2418, 0, 0.7474], ["S", "2n", 0.2421, 0.5, 0.2447]], "relaxed_in": "r²SCAN", "starting_structure": "a calculated one from the Alexandria database"}, "ground_state": {"method": "r²SCAN", "program": "our DFT code", "energy_above_hull_meV_per_atom": 8, "magnetic_order": "none"}, "notes_on_the_results": {"notes": ["Charges from +2 to 0 were calculated, in a supercell of 48 atoms whose images lie 10.5 Å apart. There, at one mean-value k-point, away from Γ, VASP relaxed nine defect structures with PBEsol, and then, with r²SCAN, the best at each charge that the defect held. A relaxation stops, often at its first step in the second functional, once it is predicted to gain under 4 meV more in the first or 8 meV in the second, and that gain is counted. One that runs out of steps may have up to 50 meV left. The size correction (after Kumagai and Oba) uses a static permittivity of 44 to over 200 by axis. Of two sites it is on the one that is lowest at a charge of +2, by 0.08 eV in PBEsol. Its other charges were started only there, and on another site its levels may differ.", "VASP then ran DD-RSH-CAM on three of the defect's structures and on the perfect cell, with the atoms held. Those are the states that were stable in r²SCAN or might become so, and the hybrid hasn't tested any other charge. The valence-band top is the perfect cell's highest level, moved by r²SCAN's step from its k-point to the true top, and the gap of 1.2 eV is DD-RSH-CAM's by our DFT code. These values leave out spin–orbit coupling, which narrows the ground state's gap by 0.45 eV. DD-RSH-CAM's share of exact exchange falls from 100% at short range to 9% at long range, which is the inverse of the crystal's electronic permittivity, and is half way between at 0.4 Å.", "As the Fermi level rises through the gap, the defect's charge goes from +2 to 0. (+2/0) lies 0.52 eV above the valence-band top and 0.70 eV below the conduction-band bottom. It takes more than one electron at once (negative U), and there the charge +1 lies 0.20 eV higher. No negative state was found to be stable in the gap.", "Counting from the valence-band top, the study from r²SCAN's energies, in HSE06's gap of 1.2 eV, has (+2/0) at 0.42 eV. That puts (+2/0) 0.76 eV below HSE06's conduction-band bottom.", "At a charge of +2, its 2 nearest Ag (at first 2.77 Å away) move about 0.15 Å outwards, its nearest Li (at first 2.78 Å away) moves about 0.3 Å outwards, and its 3 nearest Bi (at first 2.83 Å away) move about 0.05 Å inwards. At a charge of 0, one Ag atom nearby moves 1.5 Å towards the site, and then has 2 S at 2.65 to 2.85 Å, 1 Ag at 2.94 Å and 2 Bi at 2.98 to 3.09 Å.", "No run was made at a negative charge, since the search stops where PBEsol shows no level of the defect's own for more electrons, so such a state isn't ruled out."]}, "run_times": {"this_property": ["Our DFT code, r²SCAN DFPT permittivity and Born charges with their ground state (8 atoms, 96 k-points, 225-point k-mesh for the density and further k-points of its own for the field's response): 55 s on 16 vCPUs (Intel Xeon).", "Our DFT code, RPA@r²SCAN dielectric matrix at one q-point with its ground state (8 atoms, 2 k-points, 735 empty bands, 150 eV screening cutoff): 17 s on 16 vCPUs (Intel Xeon).", "Our DFT code, DD-RSH-CAM single point, 2 runs (8 atoms, 96 k-points): 96 s to 1.7 min each on 16 vCPUs (Intel Xeon).", "Our DFT code, DD-RSH-CAM's screened stand-in single point with band energies (8 atoms, 96 k-points, bands at 6 k-points): 74 s on 16 vCPUs (Intel Xeon).", "Our DFT code, r²SCAN single point (8 atoms, 54 k-points): 11 s on 4 vCPUs (Intel Xeon).", "Our DFT code, HSE06 single point with band energies (8 atoms, 96 k-points, bands at 6 k-points): 1.7 min on 16 vCPUs (Intel Xeon).", "Our DFT code, HSE06 single point (8 atoms, 96 k-points): 89 s on 16 vCPUs (Intel Xeon).", "Our DFT code, r²SCAN single point with band energies (8 atoms, 120 k-points, bands at 4 k-points): 15 s on 4 vCPUs (Intel Xeon).", "Our DFT code, r²SCAN DFPT Γ-point phonons, permittivity and Born charges with their ground state (8 atoms, 96 k-points, 225-point k-mesh for the density and further k-points of its own for the field's response): 1.7 min on 16 vCPUs (Intel Xeon).", "Our DFT code, r²SCAN DFPT Γ-point phonons with their ground state (8 atoms, 336 k-points): 94 s on 16 vCPUs (Intel Xeon).", "pydefect, finite-size charge corrections, 10 runs: 2 to 3 s each on 4 vCPUs (AMD EPYC), summing to 23 s.", "Its runs, timed or not, include those on the perfect crystal, and the semilocal search for the defect's structures."]}}